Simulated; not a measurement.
{"formula": "Zr5In2Si2", "space_group": "Cmce", "property": "optical response and colour of a metal", "method": {"name": "r²SCAN", "program": "dft", "known_error": "In our tests on 21 metals, its reflectance near 633 nm missed the measured one by 4 percentage points in the median, but by 19 to 28 in copper, TiN and AuAl₂, and in an earlier test by 38 in VN."}, "notes": ["The spectrum is that of independent particles, without local fields or spin–orbit coupling. The free electrons' damping isn't calculated, but taken as 0.1 eV. The transitions between bands are smeared by 0.1 eV, and their lifetimes, which would smooth peaks and dips, are left out.", "A reflectance is a flat surface's at normal incidence, and the colour is that of its mirror reflection in daylight. They and ε are means over polarisations. The film is free-standing and has that mean ε, and the sunlight is AM1.5G. The sphere is far smaller than the wavelength, and a value for a range is a mean over photon energy.", "The lowest plasmon is taken as the first energy at which ε₁ rises through zero with an ε₂ under 2, or under 5 if that zero is sharp. The strongest peak of energy loss can lie far higher. Over 8 eV ε₁ often grazes zero, so the plasmon can be many eV wide, and another zero could have counted. Its energy hasn't been tested against measurement."], "values": {"unscreened_plasma_energy_of_free_electrons_eV": 2.29, "least_unscreened_plasma_energy_over_polarisations_eV": 1.47, "polarisation_of_plasmon_and_onset": "along c", "lowest_plasmon_eV": 15.78, "interband_onset_eV": null, "reflectance_percent": {"450 nm": 49, "550 nm": 50, "633 nm": 52, "650 nm": 52}, "permittivity_at_633_nm": {"ε1": 3.4, "ε2": 20}, "interband_ε2": {"0.5 eV": 52, "0.75 eV": 42, "1 eV": 34, "1.25 eV": 24, "1.5 eV": 23, "2 eV": 20, "3 eV": 15, "5 eV": 9.7}, "colour_CIELAB": {"L*": 76, "a*": 1, "b*": 1, "C*": 2}, "sunlight_absorbed_by_an_opaque_piece_percent": 47, "daylight_through_a_10_nm_film_percent": 25, "width_of_hyperbolic_range_eV": 0.0, "absorption_of_a_small_sphere_in_water_um2_per_um3": {"400 to 700 nm": 14, "700 to 1350 nm": 5.2}, "mean_interband_ε2_from_800_to_2500_nm": 33}, "structure": {"cell": {"a": 14.526, "b": 7.217, "c": 7.17}, "sites": [["Zr", "4a", 0, 0, 0], ["Zr", "16g", 0.1201, 0.1819, 0.3209], ["In", "8d", 0.2205, 0, 0], ["Si", "8f", 0, 0.1196, 0.6213]], "relaxed_in": "r²SCAN", "starting_structure": "a calculated one from the Alexandria database"}, "ground_state": {"method": "r²SCAN", "program": "dft", "energy_above_hull_meV_per_atom": 65, "magnetic_order": "none"}, "notes_on_the_results": {"notes": ["The free electrons' plasma energy is 2.29 eV (1.5 along a, 2.6 along b and 2.6 along c). The plasmon is given for light polarised along c, where the crystal conducts best. That polarisation's ε₁ first rises through zero at 0.81 eV, but with an ε₂ of 32 that is too damped to count as a plasmon. The lowest zero that is sharp, or has little loss, is the plasmon at 15.78 eV.", "For light polarised along c, the ε₂ of the transitions between bands is already over 1 at 0.3 eV, the lowest energy that is looked at, so no onset is given. A clear window, in which it stays under 1 just above the plasmon, is looked for only where the plasmon lies under 5 eV.", "At 633 nm, depending on the polarisation, it reflects 49% along a, 54% along b and 52% along c, a contrast of 5 points.", "The absorption of a small sphere of it in water has no strong, clear peak between 0.5 and 5 eV, but rises to 49 μm² per μm³ by 5 eV. The sphere's plasmon needs ε₁ near −3.5 and a small ε₂.", "From 4.81 eV to 6.04 eV, ε₁ is negative for one polarisation and positive for another, and that is the widest of several such stretches. But to count as hyperbolic it has to be larger in size than ε₂ in both, and no such range is 0.05 eV wide. Within that stretch it comes nearest at 5.00 eV, where ε is −2.1 + 12i along a, 0.92 + 8.3i along b and −0.01 + 8.8i along c."]}, "run_times": {"this_property": ["r²SCAN single point with independent-particle optics (18 atoms, 144 k-points, 36-point k-mesh for the optics, 253 bands, k·p interpolation between the k-points): 58 s on 16 vCPUs (Intel Xeon)."]}}